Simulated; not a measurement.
{"formula": "MgGa2O4", "space_group": "R3m", "property": "orbital make-up of the electronic states", "method": {"name": "r²SCAN, with Löwdin's projections of the states", "program": "our DFT code", "known_error": "In our tests on 61 crystals, our DFT code and VASP agreed within 0.05 eV on a centre and 1 point on a share nine times in ten, but another choice of orbitals often changes a share by 10 to 60% of itself, and typically moves a centre by 0.1 eV, or by 0.3 for an early metal's d and 0.7 for a metal's p."}, "notes": ["Our DFT code projects the states on free atoms' orbitals, made orthogonal by Löwdin's method, and our own script averages over energy, so counts and shares are approximate.", "A shell's centre is the mean energy of the middle 80% of its filled states, over all its element's atoms, and its marks are the means around their 10% and 90% points. Its count includes its share of the bonds, so a formally empty shell has one too.", "What a shell has below the lowest energy that is counted, as in the 2s bands of N, O and F, is left out, so its count can be short.", "Energies are from the valence-band top, and states are counted down to −12 eV, or −17 for Ga 4s. A shell may have gaps between its marks, so its centre is a mean and needn't be a level. Weight in a distant band can pull a mark far out, and the centre too.", "The shares of the highest filled and the lowest empty state are means over any states that are degenerate with them. Those within 0.3 eV can differ, since a flatter band nearby can outweigh that state.", "The remaining notes are on the crystal's structure and ground state.", "The gap in r²SCAN is typically 20 to 30% too narrow, by our tests."], "caution": "Some of these results are doubtful; see the notes after them.", "structure": {"cell": {"a": 5.879, "c": 14.365}, "sites": [["Mg", "3a", 0, 0, 0], ["Mg", "3a", 0, 0, 0.377], ["Ga", "3a", 0, 0, 0.6184], ["Ga", "9b", 0.1707, 0.8293, 0.8304], ["O", "3a", 0, 0, 0.2402], ["O", "3a", 0, 0, 0.7531], ["O", "9b", 0.1544, 0.8456, 0.0893], ["O", "9b", 0.1753, 0.8247, 0.5762]], "relaxed_in": "r²SCAN", "starting_structure": "a calculated one from the Materials Project"}, "values": {"filled_shells": {"Ga 4s": {"electrons_per_atom": 0.5, "centre_eV": -5.25, "lower_mark_eV": -6.4, "upper_mark_eV": -3.5}, "Ga 4p": {"electrons_per_atom": 0.7, "centre_eV": -3.2, "lower_mark_eV": -4.9, "upper_mark_eV": -1.5}, "O 2p": {"electrons_per_atom": 5.1, "centre_eV": -2.0, "lower_mark_eV": -4.8, "upper_mark_eV": -0.3}}, "shares_within_0.3_eV_of_the_valence_band_top_percent": {"O 2p": 97, "the rest": 3}, "shares_within_0.3_eV_of_the_conduction_band_bottom_percent": {"Ga 4s": 46, "Ga 4p": 6, "O 2p": 6, "the rest": 43}, "shares_of_the_highest_filled_state_percent": {"O 2p": 96, "Ga 4p": 1, "the rest": 4}, "shares_of_the_lowest_empty_state_percent": {"Ga 4s": 48, "Ga 4p": 5, "O 2p": 2, "the rest": 46}}, "ground_state": {"method": "r²SCAN", "program": "our DFT code", "energy_above_hull_meV_per_atom": 33, "magnetic_order": "none"}, "notes_on_the_results": {"notes": ["The rest of the states lies in shells that aren't named, such as most elements' outer s, or in no orbital, as between the atoms. At the conduction-band bottom it is so large that the named shells are a poor description. Most metals' empty p shells aren't projected on, so their neighbours' counts and shares take in part of that weight.", "The remaining notes are on the crystal's structure and ground state.", "The crystal lies 33 meV per atom above another structure of this formula, one from OQMD in space group P4_122."]}, "run_times": {"this_property": ["Our DFT code, r²SCAN single point with density of states (14 atoms, 6×6×6 k-mesh, 12×12×12 k-mesh for the density of states): 30 s on 16 vCPUs (AMD EPYC)."]}}